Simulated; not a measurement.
{"fragment": "BH2", "formula": "BH2", "covered_by": "acac*, 3 in the cell, or 1.8 a nm²", "abbreviations": {"acac": "acetylacetonate, C5H7O2"}, "face": "Mo(321)", "about": "Part of a network of reactions for the thermal atomic layer deposition of Mo on itself. The slab was cut from the crystal at rev-vdW-DF2's lattice (a = 3.149 Å), and is 8.2 Å thick, with its lowest 45% of atoms held. It has narrow (110) terraces, between close-packed steps. In rev-vdW-DF2's tests of this slab with Cl, CO and an adatom, a finer k-mesh than the energies' moved an energy of adsorption by up to 0.02 eV (0.9%), a wider cell (where the site was the same) by 0.010 eV (0.5%), and more held layers by 0.007 eV (0.4%), where the percentages are of those energies' mean size.", "method": "Plane-wave PAW DFT in our DFT code. rev-vdW-DF2 made the structures and vibrations, from starts that learned potentials proposed, and r²SCAN+rVV10, optB88-vdW and RPBE are single points on those structures. optB88-vdW is close kin to rev-vdW-DF2, so their agreement shows little. RPBE has no dispersion, so it binds large fragments too weakly, to the slab and to each other. A star marks what is adsorbed. Energies are electronic, with no zero-point energy unless they say so. PET-MAD ran with D3 dispersion. The slab is Mo99, with its lowest 45 atoms held, in a cell of 1.67 nm² by 27.5 Å, with a dipole correction. Its k-mesh is 2×2 shifted for structures and 2×2 shifted for energies, which are extrapolated from a Gaussian smearing of 0.2 eV. Each energy had a search for lower electronic states. rev-vdW-DF2's also tested for a magnet, and the other methods have spin only where it found one. In a bond or a structure the slab's atoms are marked (s) and the layer's (l), and z is from the slab's highest atom under the layer alone. Atoms count as bonded within 1.22 times the sum of their covalent radii plus 0.1 Å, and hollows of different stacking aren't told apart. Wavenumbers are with the slab held still, so by the reduced mass the stretch of a bond to one of its atoms is too low, by up to about half where that atom is much the lighter. The layer is held still too, so the stretch of a heavy atom's bond to one of its light atoms can be several times too low. The layer's copies are spectators, and whatever the equation names is added to them. Every structure has that same count, which stay whole on the slab but are arranged anew, and its energy is taken against the layer alone, as its own search arranged it, which needn't be the lowest way. What is added can squeeze the spectators into the rest of a small cell, which can cost more than on a wide face at this coverage. Only a metal atom that is added, bare or in a complex, may bond to spectators, and not if one of its ligands is their like. Any other bond to one counts as another species, and so as another step. Whether such a layer would form, or last at a process's temperature, isn't tested here.", "the_layer_alone_in_rev-vdW-DF2": {"copies_by_their_bonds": {"C to 1 Mo; C to 2 Mo (×2); O to 2 Mo (×2)": 2, "O to 2 Mo (×2)": 1}}, "known_errors": ["Against 9 binding energies of H, O and small molecules on Ru, Rh and Ir, derived from measurements, the mean absolute error was 0.33 eV (29% of the mean size) in rev-vdW-DF2, 0.49 (43%) in r²SCAN+rVV10, 0.33 (29%) in optB88-vdW and 0.29 (25%) in RPBE. In rev-vdW-DF2, all of them were too strong. RPBE's error is mostly that of NH₃ and two alkanes, which it binds too weakly or not at all. In rev-vdW-DF2, 7 differences between them of over 0.2 eV (0.61 on average) were 25% off, and 100% had the right sign. So rev-vdW-DF2 missed our pass mark (0.2 eV and 25%, with differences under 50% off and 85% right in sign). Trends between faces are barely tested. No measured case had a halogen, a precursor or a large ligand, or was on Mo or a compound.", "That check is of clean faces. Among spectators only two values were checked, water's binding among O on Ru and CO's barrier to burning among O on Rh (with 0.44 of a layer, against the measured 0.5), and the mean absolute error was 0.18 eV (20% of the mean size) in rev-vdW-DF2, 0.33 (37%) in r²SCAN+rVV10, 0.18 (21%) in optB88-vdW and 0.27 (30%) in RPBE. These are too few for a pass.", "A lower arrangement may exist. A fragment that is no step's reactant has seldom had such a start.", "Of 161 random states and tops on covered faces, a search twice as long from another seed found one lower by over 0.1 eV for 29 (18%), by 1.12 eV at most, and only a higher one for 25. It found one for 1 of the 2 that had none.", "In 14 random cases with no spin in the narrower cells, VASP's r²SCAN+rVV10 gave the saddles' heights over their two ends within 0.008 eV of this program's on average (1.0% of their mean size), and 0.04 eV at worst."], "search": "The learned potential PET-MAD relaxed 65 starts, and then 48 changes to the lowest. Some were set aside, as a spectator broke up (8 starts); it bonded to a spectator (4 starts). Another learned potential relaxed the lowest again. DFT relaxed 3 of the proposed structures.", "reaction": "BH3(g) → BH2* + 0.5 H2(g)", "its_energy_eV": {"covered": {"rev-vdW-DF2": -2.79, "r²SCAN+rVV10": -2.99, "optB88-vdW": -2.58, "RPBE": -2.32, "range": "0.67 eV, 25% of their mean size (0.41 eV without RPBE)", "signs": "agree"}, "clean": {"rev-vdW-DF2": -2.75, "r²SCAN+rVV10": -2.96, "optB88-vdW": -2.54, "RPBE": -2.3}}, "rise_from_the_clean_face_eV": {"rev-vdW-DF2": -0.04, "r²SCAN+rVV10": -0.04, "optB88-vdW": -0.04, "RPBE": -0.02, "range": "0.02 eV, of values near zero (0.00 eV without RPBE)", "signs": "too near zero to tell"}, "in_rev-vdW-DF2": {"bonded": "B to 4 Mo; H to 1 Mo (×2)", "bonded_on_the_clean_face": "B to 4 Mo; H to 1 Mo (×2)", "bonds_to_the_slab_Å": {"B1–Mo(s)": [2.28, 2.31, 2.34, 2.39], "H2–Mo(s)": [1.96], "H3–Mo(s)": [1.93]}, "own_bonds_Å": {"B1–H2": 1.3, "B1–H3": 1.3}, "bader_charge_e": -0.8, "bader_charges_e": {"B1": 0.27, "H2": -0.55, "H3": -0.52}, "work_function_eV": {"the_layer_alone": 3.55, "with_it": 3.55}, "wavenumbers_cm-1": "249 410 444 466 520 1029 1374 1792 1849", "to_the_nearest_spectators_Å": ["H3–O(l) 3.74", "B1–H(l) 3.97", "B1–O(l) 4.88"], "structure_Å": "B1 0.00 0.00 0.22; H2 0.50 -0.67 1.20; H3 -0.33 1.08 0.87; Mo(s) -0.97 -1.04 -1.64; Mo(s) 1.46 0.36 -1.64; Mo(s) -0.63 1.92 -0.84; Mo(s) 1.53 -1.70 -0.11; O(l) -1.48 4.58 1.52; H(l) -3.47 0.12 2.13; O(l) -1.75 -4.38 1.46"}, "notes": ["Some of the clean face's values are from a cell of another width."], "run_times": ["a search for a fragment's layers with the learned potential PET-MAD (225 atoms): 10,186 s on 16 vCPUs (AMD EPYC).", "anneals by molecular dynamics, and relaxations with a learned potential, and not DFT (141 atoms): 88 s on one shared H100.", "relaxations with a learned potential, and not DFT, 2 runs (141 to 144 atoms): 1 to 3 s each on one shared H100.", "rev-vdW-DF2 relaxation of a slab in our DFT code, 7 runs (141 to 144 atoms): 270 to 1,158 s each on 16 vCPUs (AMD EPYC, Intel Xeon).", "rev-vdW-DF2 single point on a slab in our DFT code, with a search for lower electronic states, 4 runs (141 to 144 atoms): 96 to 1,660 s each on 16 vCPUs (AMD EPYC, Intel Xeon).", "a search for a fragment's poses with the learned potential PET-MAD (102 atoms): 211 s on 16 vCPUs (Intel Xeon).", "a search for a fragment's poses among spectators with the learned potential PET-MAD (144 atoms): 478 s on 16 vCPUs (AMD EPYC).", "r²SCAN+rVV10 single point on a slab in our DFT code, with a search for lower electronic states, 2 runs (141 to 144 atoms): 347 to 677 s each on 16 vCPUs (AMD EPYC).", "optB88-vdW single point on a slab in our DFT code, with a search for lower electronic states, 2 runs (141 to 144 atoms): 114 to 267 s each on 16 vCPUs (AMD EPYC).", "RPBE single point on a slab in our DFT code, with a search for lower electronic states, 2 runs (141 to 144 atoms): 60 to 74 s each on 16 vCPUs (AMD EPYC).", "rev-vdW-DF2 force constants of an adsorbate by finite differences in our DFT code (144 atoms): 767 s on 16 vCPUs (AMD EPYC)."]}